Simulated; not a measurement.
{"material": "amorphous SiO₂/largely crystalline HfO₂ with an oxide layer of 75% Ga and 25% Sn", "family": "dipole layers between amorphous silica and largely crystalline hafnia", "design": {"dopant": "Ga", "codopant": "Sn", "share": 25}, "added_cations_1e14_per_cm2": {"Ga": 5.44, "Sn": 1.81}, "method": "Learned potentials made this structure. NEP89 quenched the two films, and PET-MAD relaxed them, and then, with every mass set to 25 u, melted the middle of the stack at 5000 K, held it at 3200 K for 4.5 ps, cooled it to 1400 K in 9 ps and then to 100 K, and relaxed it. r²SCAN at 500 eV (PAW, Γ point, dipole correction) then relaxed it for up to 12 steps, towards 0.12 eV/Å. Atoms tagged 0 stayed where the potentials put them, and those tagged 2 moved as one body. The undoped stacks' and crystalline oxides' values were calculated beforehand in the DFT code, with the same PAW files. A threshold shift is the vacuum step of a blank, which is the same stack with a layer of HfO₂, less this stack's.", "check_against_measurements": "This method missed its check: for six elements, differences between mean shifts were 0.32 V off, where 0.25 was allowed and predicting no change gives 0.44. That supports a large change's direction, and not its size. The other quantities are unchecked. No measured shift was compared for Ga. No measured shift was compared for Sn.", "limits": "There is no silicon channel, gate metal or fixed charge, and the layer was put at the interface by hand. The potentials have no explicit long-range electrostatics. PET-MAD's energies favour large dipoles more than r²SCAN's do, so it probably exaggerates differences between layers. The slab's free faces can set its gap. The melt's height is fixed by an assumed volume for each oxide, which the added thickness mostly repeats.", "note": "This is one small glass. Its step scatters from glass to glass by 0.6 to 1.2 V, depending on the layer, so only the mean of many is a prediction. A state's shares are as the DFT code divides it among the atoms, and another division would give other shares.", "zero_of_the_shifts": "The blank only adds HfO₂ to HfO₂, which should shift nothing, yet its vacuum step lies 0.26 ± 0.05 V from that of the stack with no layer, for an unknown cause. So the zero of these shifts is unsure by about that much, and those from the blank were mostly more negative than the measured ones.", "threshold_shift_of_all_cells_V": {"mean": 0.078, "standard_error": 0.067, "cells": 119, "mean_from_the_stack_with_no_layer": 0.344}, "r2SCAN": {"vacuum_step_hafnia_less_silica_eV": -1.95, "slab_gap_eV": 3.589, "highest_filled_state_shares": {"O": 0.95, "Si": 0.01, "Hf": 0.02, "Ga": 0.02, "Sn": 0.0}, "lowest_empty_state_shares": {"O": 0.54, "Si": 0.03, "Hf": 0.1, "Ga": 0.02, "Sn": 0.31}, "threshold_shift_V": 0.804, "largest_force_left_eV_per_angstrom": 0.045, "dopants": {"Ga": {"effective_coordination_number": 4.32, "oxygen_bond_angstrom": 1.877, "share_of_its_oxygens_on_Si": 0.48, "share_of_its_oxygens_on_Hf": 0.62}, "Sn": {"effective_coordination_number": 5.29, "oxygen_bond_angstrom": 2.083, "share_of_its_oxygens_on_Si": 0.33, "share_of_its_oxygens_on_Hf": 0.83}}, "Si_O_Si_bridges": 39, "oxygens_on_one_Si": 18, "O_O_bonds": 0}, "structure_from_the_learned_potentials": {"cell_angstrom": [10.5, 10.5, 29.0], "elements": "O O O O O O O O O Si O O Si Si O Si Si Si O O O O O O O Si O O O O O Si O O O O O O O O O O Si Si Si O Si O O O Si O O O Si Si O O Si Si Si O Si O Si Si O O Si O Si Si O Hf O O Hf Hf Hf O O Hf Hf O O O O Hf O O O O Hf Hf Hf Hf Hf O O O O Hf Hf O O O Hf O Hf O O O Hf Hf O O Hf O O Hf O Hf O O O Hf Hf O O O O O O Hf O O O O O O O O O O Ga O Ga O O O O Ga O Sn O Ga O O O Ga O O Sn O Ga", "tags": "011011101101010001010010001001110010000111001101111111010001000001001111211122121221111211221111112221122222122211212222221212211111221222121111111111111111111111111", "positions_angstrom": [[2.528, 2.356, 7.952], [2.226, 8.43, 11.165], [10.106, 0.61, 10.614], [9.384, 2.866, 5.68], [4.161, 2.98, 15.848], [9.296, 2.827, 11.475], [7.614, 5.504, 14.538], [5.701, 1.542, 8.338], [3.916, 1.992, 10.45], [2.452, 8.71, 9.579], [9.777, 0.232, 5.949], [9.672, 5.128, 12.842], [1.121, 2.605, 8.726], [9.689, 1.348, 11.998], [4.651, 5.591, 5.41], [5.046, 5.304, 8.564], [5.757, 1.38, 6.725], [10.395, 9.832, 9.688], [10.267, 6.33, 7.765], [8.683, 0.082, 12.563], [6.161, 8.542, 8.067], [0.676, 4.146, 8.57], [8.001, 7.83, 12.642], [8.3, 8.687, 6.398], [2.06, 7.514, 8.55], [2.782, 2.344, 6.334], [2.339, 0.488, 11.962], [6.246, 7.569, 5.624], [6.214, 5.723, 7.532], [10.065, 8.488, 10.511], [1.457, 9.94, 9.208], [9.001, 4.424, 11.543], [2.756, 3.814, 5.646], [6.211, 10.37, 6.25], [6.375, 2.163, 10.887], [10.495, 1.789, 7.885], [9.468, 9.701, 8.404], [2.093, 6.323, 6.241], [4.251, 1.66, 6.112], [4.012, 9.081, 9.385], [1.422, 2.397, 10.315], [6.298, 8.394, 10.672], [6.706, 8.83, 6.57], [8.045, 3.649, 6.266], [2.075, 9.443, 12.439], [7.223, 2.22, 13.336], [3.29, 5.213, 6.228], [5.998, 9.641, 12.938], [0.082, 1.424, 13.328], [4.849, 6.609, 9.488], [6.515, 3.107, 12.205], [5.393, 3.978, 9.402], [3.136, 8.994, 13.53], [7.38, 4.465, 11.807], [1.117, 7.121, 7.279], [4.979, 1.644, 16.262], [1.428, 1.684, 5.685], [7.371, 4.934, 5.438], [9.78, 4.975, 8.531], [2.591, 2.006, 11.4], [6.162, 5.963, 5.927], [6.855, 2.518, 6.289], [9.676, 9.382, 6.833], [8.59, 4.231, 7.706], [10.389, 1.69, 6.253], [5.351, 8.16, 9.4], [3.717, 4.89, 7.758], [0.492, 8.458, 6.588], [6.474, 8.256, 12.282], [9.324, 5.128, 10.106], [5.29, 2.381, 9.69], [9.19, 5.215, 14.447], [3.571, 9.07, 23.59], [3.236, 3.978, 17.586], [2.119, 5.718, 17.559], [4.593, 5.486, 14.775], [1.822, 2.67, 23.16], [1.822, 7.919, 23.158], [10.017, 10.456, 14.672], [7.074, 6.629, 23.526], [9.258, 8.227, 18.625], [3.571, 5.255, 22.06], [5.322, 7.918, 23.158], [6.104, 2.217, 17.327], [8.916, 0.057, 18.015], [3.835, 2.631, 19.064], [7.024, 5.272, 19.968], [0.075, 0.005, 22.059], [3.804, 7.81, 19.077], [0.517, 9.238, 13.111], [0.07, 3.82, 23.584], [5.321, 9.385, 21.77], [2.001, 1.453, 19.428], [5.385, 1.226, 19.163], [5.278, 6.422, 19.428], [1.237, 7.079, 16.049], [0.073, 3.038, 16.575], [8.297, 5.439, 17.713], [0.073, 6.631, 23.526], [3.573, 1.38, 23.532], [1.822, 4.134, 21.768], [4.078, 7.575, 14.54], [3.22, 9.332, 17.871], [8.824, 9.389, 21.766], [1.824, 1.407, 21.578], [8.825, 6.66, 21.572], [8.822, 2.668, 23.153], [0.073, 9.072, 23.584], [8.765, 1.467, 19.428], [7.069, 3.818, 23.579], [5.319, 1.406, 21.572], [7.073, 1.379, 23.523], [8.691, 6.457, 19.342], [1.904, 6.585, 19.408], [5.322, 6.657, 21.575], [1.354, 8.089, 18.182], [5.32, 2.668, 23.153], [8.821, 4.137, 21.765], [8.828, 1.409, 21.57], [0.071, 5.254, 22.058], [1.824, 6.656, 21.575], [7.072, 0.002, 22.057], [0.107, 0.792, 19.987], [3.572, 3.821, 23.586], [6.861, 7.668, 19.287], [7.071, 5.254, 22.058], [3.572, 0.003, 22.064], [0.094, 5.746, 19.853], [5.497, 7.066, 12.887], [2.32, 6.341, 14.559], [3.476, 5.373, 19.925], [3.634, 0.128, 19.829], [1.825, 9.383, 21.766], [8.823, 7.921, 23.154], [7.136, 0.119, 19.968], [3.572, 6.629, 23.53], [0.072, 1.379, 23.53], [5.32, 4.135, 21.764], [5.653, 8.124, 15.579], [7.072, 9.07, 23.583], [1.48, 3.016, 18.237], [1.59, 0.028, 18.064], [6.928, 2.576, 19.611], [5.224, 4.932, 17.968], [6.094, 5.425, 13.628], [2.616, 3.078, 12.648], [10.477, 9.473, 17.785], [10.115, 6.284, 15.257], [5.247, 3.894, 12.884], [9.478, 3.793, 15.175], [4.081, 0.693, 17.258], [7.61, 9.258, 18.707], [0.19, 8.96, 15.962], [3.174, 4.146, 14.241], [5.602, 0.703, 15.123], [9.413, 8.78, 12.126], [9.053, 2.909, 18.047], [0.089, 1.208, 16.041], [6.136, 9.918, 17.769], [6.427, 9.665, 15.959], [1.89, 3.822, 15.796], [3.01, 8.319, 16.191], [7.079, 3.948, 18.143], [8.018, 10.193, 15.076], [7.012, 0.459, 13.6]]}, "structure_after_r2SCAN": {"cell_angstrom": [10.5, 10.5, 29.0], "elements": "O O O O O O O O O Si O O Si Si O Si Si Si O O O O O O O Si O O O O O Si O O O O O O O O O O Si Si Si O Si O O O Si O O O Si Si O O Si Si Si O Si O Si Si O O Si O Si Si O Hf O O Hf Hf Hf O O Hf Hf O O O O Hf O O O O Hf Hf Hf Hf Hf O O O O Hf Hf O O O Hf O Hf O O O Hf Hf O O Hf O O Hf O Hf O O O Hf Hf O O O O O O Hf O O O O O O O O O O Ga O Ga O O O O Ga O Sn O Ga O O O Ga O O Sn O Ga", "tags": "011011101101010001010010001001110010000111001101111111010001000001001111211122121221111211221111112221122222122211212222221212211111221222121111111111111111111111111", "positions_angstrom": [[2.528, 2.356, 7.952], [2.279, 8.392, 11.125], [10.144, 0.604, 10.537], [9.384, 2.866, 5.68], [4.236, 2.885, 15.698], [9.288, 2.794, 11.405], [7.672, 5.415, 14.506], [5.701, 1.542, 8.338], [3.934, 1.972, 10.427], [2.488, 8.709, 9.55], [9.777, 0.232, 5.949], [9.714, 5.077, 12.785], [1.121, 2.605, 8.726], [9.708, 1.32, 11.915], [4.651, 5.591, 5.41], [5.046, 5.304, 8.564], [5.757, 1.38, 6.725], [10.45, 9.819, 9.641], [10.267, 6.33, 7.765], [8.705, 0.033, 12.431], [6.161, 8.542, 8.067], [0.676, 4.146, 8.57], [8.095, 7.745, 12.557], [8.3, 8.687, 6.398], [2.06, 7.514, 8.55], [2.782, 2.344, 6.334], [2.379, 0.451, 11.913], [6.246, 7.569, 5.624], [6.214, 5.723, 7.532], [10.162, 8.458, 10.449], [1.508, 9.95, 9.169], [9.011, 4.39, 11.503], [2.756, 3.814, 5.646], [6.211, 10.37, 6.25], [6.399, 2.129, 10.845], [10.495, 1.789, 7.885], [9.468, 9.701, 8.404], [2.093, 6.323, 6.241], [4.251, 1.66, 6.112], [4.046, 9.089, 9.377], [1.428, 2.386, 10.307], [6.381, 8.359, 10.606], [6.706, 8.83, 6.57], [8.045, 3.649, 6.266], [2.134, 9.411, 12.384], [7.256, 2.173, 13.284], [3.29, 5.213, 6.228], [6.073, 9.52, 12.885], [0.1, 1.376, 13.24], [4.841, 6.606, 9.49], [6.534, 3.057, 12.164], [5.402, 3.981, 9.408], [3.201, 8.961, 13.47], [7.39, 4.433, 11.802], [1.117, 7.121, 7.279], [5.045, 1.538, 16.06], [1.428, 1.684, 5.685], [7.371, 4.934, 5.438], [9.78, 4.975, 8.531], [2.608, 1.975, 11.364], [6.162, 5.963, 5.927], [6.855, 2.518, 6.289], [9.676, 9.382, 6.833], [8.59, 4.231, 7.706], [10.389, 1.69, 6.253], [5.366, 8.147, 9.388], [3.717, 4.89, 7.758], [0.492, 8.458, 6.588], [6.57, 8.161, 12.199], [9.308, 5.132, 10.09], [5.297, 2.381, 9.673], [9.241, 5.106, 14.382], [3.676, 8.829, 23.325], [3.338, 3.858, 17.455], [2.206, 5.613, 17.334], [4.68, 5.435, 14.721], [1.927, 2.428, 22.894], [1.927, 7.677, 22.892], [10.085, 10.389, 14.574], [7.178, 6.388, 23.261], [9.367, 8.043, 18.404], [3.676, 5.013, 21.794], [5.427, 7.676, 22.893], [6.226, 2.049, 17.097], [8.98, -0.133, 17.732], [3.946, 2.423, 18.854], [7.144, 5.059, 19.712], [0.18, -0.236, 21.794], [3.917, 7.608, 18.86], [0.577, 9.196, 13.032], [0.174, 3.579, 23.318], [5.425, 9.144, 21.505], [2.112, 1.276, 19.181], [5.497, 1.026, 18.926], [5.386, 6.232, 19.172], [1.347, 6.953, 15.85], [0.19, 2.95, 16.421], [8.404, 5.236, 17.462], [0.178, 6.389, 23.261], [3.678, 1.139, 23.267], [1.927, 3.892, 21.503], [4.188, 7.497, 14.378], [3.345, 9.182, 17.688], [8.929, 9.147, 21.501], [1.929, 1.166, 21.313], [8.93, 6.418, 21.306], [8.927, 2.426, 22.887], [0.178, 8.831, 23.318], [8.873, 1.241, 19.182], [7.174, 3.577, 23.314], [5.423, 1.164, 21.307], [7.178, 1.137, 23.258], [8.812, 6.26, 19.082], [2.009, 6.431, 19.173], [5.427, 6.415, 21.309], [1.471, 7.993, 18.042], [5.425, 2.427, 22.888], [8.926, 3.896, 21.499], [8.932, 1.168, 21.305], [0.176, 5.012, 21.792], [1.929, 6.414, 21.309], [7.177, -0.239, 21.792], [0.208, 0.502, 19.715], [3.677, 3.58, 23.32], [6.967, 7.458, 19.024], [7.176, 5.013, 21.792], [3.677, -0.238, 21.798], [0.2, 5.552, 19.59], [5.588, 6.952, 12.752], [2.393, 6.22, 14.307], [3.564, 5.137, 19.628], [3.735, -0.09, 19.584], [1.93, 9.141, 21.501], [8.928, 7.679, 22.889], [7.256, -0.106, 19.719], [3.676, 6.388, 23.264], [0.177, 1.138, 23.264], [5.424, 3.894, 21.498], [5.771, 7.997, 15.41], [7.177, 8.829, 23.318], [1.578, 2.896, 18.1], [1.722, -0.096, 17.789], [7.031, 2.36, 19.384], [5.348, 4.742, 17.738], [6.177, 5.346, 13.561], [2.629, 3.038, 12.605], [10.592, 9.336, 17.602], [10.193, 6.145, 15.196], [5.256, 3.832, 12.834], [9.533, 3.66, 15.047], [4.174, 0.554, 17.042], [7.702, 9.05, 18.44], [0.302, 8.841, 15.783], [3.246, 4.137, 14.125], [5.651, 0.586, 14.924], [9.478, 8.737, 12.045], [9.184, 2.743, 17.898], [0.215, 1.119, 15.924], [6.173, 9.742, 17.586], [6.494, 9.565, 15.764], [1.978, 3.736, 15.661], [3.127, 8.141, 16.032], [7.199, 3.748, 17.926], [8.091, 10.13, 14.947], [7.068, 0.398, 13.471]]}, "run_times": ["melt and quench of 2 cells with the learned potential PET-MAD, 64 runs (165 atoms): 4,170 to 7,216 s each on 4 vCPUs (AMD EPYC).", "r²SCAN relaxation, 128 runs (165 atoms): 129 to 1,462 s each on 16 vCPUs (AMD EPYC, Intel Xeon).", "HSE06 single point, 4 runs (165 atoms): 573 to 1,313 s each on 16 vCPUs (AMD EPYC, Intel Xeon)."]}